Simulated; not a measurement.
{"formula": "La2PaPuN6", "space_group": "P2_1/c", "property": "magnetic ground state among collinear orders", "method": {"name": "r²SCAN", "program": "dft", "known_error": "On compounds of Ce, Yb and the actinides in our tests, it told rightly whether a magnet has a net moment or is an antiferromagnet in 29 of 41, and gave moments to 30 of 43 that have no magnetic order."}, "notes": ["The moments are spins alone, and a site's is that within a sphere whose radius is about 0.4 of its atom's shortest bond.", "A label such as N1 counts that element's sites, in the structure's order.", "The values with spin–orbit coupling rest on a further run, with no atom moved and the spins started along c. All the others leave it out. A small change in an actinide's spin doesn't show that the coupling matters little.", "Few compounds of Pa have been made, so a missing competing phase is likelier than usual.", "A partly filled 5f shell has several states in r²SCAN, and a calculation can end in one that is up to 0.1 eV per atom above the lowest, with another gap and another ranking of the magnetic orders.", "The moments on plutonium are the spins alone, without the orbital moment, which opposes the spin and is usually as large or larger. The real moments on plutonium, and their order, may be quite different, or they may vanish.", "r²SCAN puts the filled 5f levels of plutonium too high and the empty ones too low, so the real gap may be much wider than r²SCAN's.", "The ground state's band edges weren't searched for again with spin–orbit coupling, so its gap with that may be too wide. The ground state's two gaps alone don't show whether spin–orbit coupling has inverted the bands.", "With spin–orbit coupling a gap in r²SCAN is usually too narrow, unless the bands are inverted, so it needn't be nearer the real one than the gap without."], "caution": "Some of these results are doubtful; see the notes after them.", "values": {"magnetic_order": "antiferromagnetic", "kind_of_order_is_decided_in_this_method": true, "net_moment_μB_per_formula_unit": 0.0, "site_moments_μB": {"Pu": [1.34, -1.34], "N1": [0.08, -0.08], "N2": [0.07, -0.07], "N3": [0.07, -0.07]}, "with_spin_orbit": {"sizes_of_spin_moments_μB": {"Pu": 1.21}}, "without_it_on_the_same_k_points": {"sizes_of_spin_moments_μB": {"Pu": 1.34}}, "list_of_orders": [{"order": "the ground state's order (spins opposed in all of the Pu–Pu pairs at 5.96 Å, all at 5.98 Å and none at 6.00 Å)", "energy_meV_per_magnetic_atom": -4.6}, {"order": "spins opposed in all of the Pu–Pu pairs at 5.96 Å, none at 5.98 Å and 2/3 at 6.00 Å", "energy_meV_per_magnetic_atom": -4.4}, {"order": "spins opposed in all of the Pu–Pu pairs at 5.96 Å, half at 5.98 Å and 1/3 at 6.00 Å", "energy_meV_per_magnetic_atom": -3.1}, {"order": "spins opposed in none of the Pu–Pu pairs at 5.96 Å, half at 5.98 Å and 2/3 at 6.00 Å", "energy_meV_per_magnetic_atom": -2.8}, {"order": "parallel spins", "energy_meV_per_magnetic_atom": 0}]}, "structure": {"cell": {"a": 5.958, "b": 6.012, "c": 10.33, "beta": 124.89}, "sites": [["La", "4e", 0.2585, 0.0359, 0.7505], ["Pa", "2a", 0, 0, 0], ["Pu", "2d", 0.5, 0, 0.5], ["N", "4e", 0.1651, 0.0261, 0.2589], ["N", "4e", 0.276, 0.696, 0.0471], ["N", "4e", 0.3444, 0.2136, 0.0518]], "relaxed_in": "r²SCAN", "starting_structure": "a calculated one from the Alexandria database"}, "ground_state": {"method": "r²SCAN", "program": "dft", "energy_above_hull_meV_per_atom": 41}, "notes_on_the_results": {"notes": ["By their coarse meshes of k-points, the list's energies can be several meV off.", "Spins are opposed in all of the Pu–Pu pairs at 5.96 Å and in all at 5.98 Å. The spins form alternating (1 0 −2) layers, 4.9 Å apart.", "This is the lowest state found from nine collinear starts. The list's distances and energies, per Pu, are from rougher runs with fewer k-points, on the structure relaxed from parallel spins. With the full k-points, and relaxed only where that promised a gain, this state lies 4.6 meV per Pu below parallel spins. Relaxing this order promised next to no gain, so its structure is the one to which the parallel start relaxed. The list leaves out further states, from −1.7 up."]}}